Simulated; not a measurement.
{"formula": "Sc2Mn4Ni3C3", "space_group": "C2/c", "property": "relaxed structure and formation energy", "method": {"name": "r²SCAN", "program": "dft", "known_error": "On magnetic metals in our tests, it missed measured formation enthalpies by 0.08 eV per atom and volumes by 2% on average. Its competing phases and elements may have used any of our builds. Put on one zero, their energies agreed within 0.13 meV per atom in nine of ten, but about one magnetic run in fifty ended in another state."}, "notes": ["A learned potential took the relaxation's first steps, and DFT finished it. No distortion of lower symmetry was looked for, except any that an order of spins or orbitals brings, so the crystal may be unstable against one.", "The hull is built from a list of measured and predicted phases of these elements, in the same method. Most of those were relaxed by a learned potential and then loosely by DFT, which in a few left the potential's cell as it was.", "In our tests the cohesive energies of 22 transition metals missed by 0.4 eV per atom on average, and a compound carries its elements' errors in proportion.", "The states at the Fermi level are averaged over about 0.1 eV.", "A label such as Mn1 counts that element's sites, in the structure's order.", "Our list of phases has no other structure of this formula, so none was compared.", "r²SCAN can give a metal moments that are too large, or that the real one lacks, and can choose the wrong order."], "values": {"formation_energy_eV_per_atom": -0.285, "energy_above_hull_meV_per_atom": 110, "cohesive_energy_eV_per_atom": 5.1, "band_gap_eV": 0.0, "states_at_fermi_level_per_eV_per_atom": 0.45, "unenhanced_sommerfeld_coefficient_mJ_per_K2_per_mol_of_atoms": 1.06, "density_g_per_cm3": 6.38, "volume_Å3_per_atom": 11.32, "magnetic_order": "antiferromagnetic", "kind_of_order_is_decided_in_this_method": true, "net_moment_μB_per_formula_unit": 0.0, "dimensions_of_bonding": 3, "is_polar": false, "nearest_neighbours_Å": {"Mn–C": 1.94, "Sc–C": 2.26, "Mn–Ni": 2.51}, "neighbours": {"Sc": "3 C (1 at 2.26 and 2 at 2.30 Å), 6 Ni at 2.88 to 3.10 Å, 8 Mn at 2.91 to 3.02 Å and 2 Sc at 3.13 and 3.41 Å", "Mn1 and Mn2": "3 C at 1.94 to 1.95 Å, 3 Ni at 2.51 to 2.54 Å, 5 Mn at 2.64 to 2.98 Å and 4 Sc at 2.91 to 3.02 Å", "Ni1 and Ni2": "4 Ni at 2.53 to 2.55 Å, 4 Mn at 2.51 to 2.54 Å and 4 Sc at 2.88 to 3.10 Å", "C1 and C2": "4 Mn at 1.94 to 1.95 Å and 2 Sc at 2.26 to 2.30 Å [CMn₄Sc₂ octahedron, angles 86 to 100°]"}, "lowest_mixture_of_other_formulas": [{"formula": "MnNi", "space_group": "Pm-3m", "share_of_atoms": 0.5, "formation_energy_eV_per_atom": -0.292, "structure_is_from": "the Materials Project"}, {"formula": "Sc3MnC4", "space_group": "Immm", "share_of_atoms": 0.444, "formation_energy_eV_per_atom": -0.554, "structure_is_by_analogy": true}, {"formula": "Mn2C", "space_group": "Pnnm", "share_of_atoms": 0.042, "formation_energy_eV_per_atom": -0.077, "structure_is_by_analogy": true}, {"formula": "C", "share_of_atoms": 0.014}], "energy_above_that_mixture_meV_per_atom": 110}, "structure": {"cell": {"a": 8.778, "b": 5.07, "c": 12.587, "beta": 103.99}, "sites": [["Sc", "8f", 0.0394, 0.0823, 0.878], ["Mn", "8f", 0.1109, 0.4064, 0.082], ["Mn", "8f", 0.227, 0.4216, 0.4187], ["Ni", "4e", 0, 0.4247, 0.25], ["Ni", "8f", 0.257, 0.3447, 0.7482], ["C", "4c", 0.25, 0.25, 0], ["C", "8f", 0.0883, 0.2634, 0.5]], "relaxed_in": "r²SCAN", "before_relaxation": {"source": "a calculated one from the Open Quantum Materials Database", "space_group": "C2/c", "cell": {"a": 8.691, "b": 5.021, "c": 12.643, "beta": 103.81}, "sites": [["Sc", "8f", 0.0368, 0.0807, 0.8755], ["Mn", "8f", 0.109, 0.4024, 0.0772], ["Mn", "8f", 0.2303, 0.4229, 0.4229], ["Ni", "4e", 0, 0.412, 0.25], ["Ni", "8f", 0.2492, 0.3363, 0.7491], ["C", "4c", 0.25, 0.25, 0], ["C", "8f", 0.0882, 0.2639, 0.5002]]}}, "notes_on_the_results": {"notes": ["Through its 3 C, Sc shares edges with 1 Sc and 2 Mn, and corners with 1 Sc (Sc–C–Sc 180°) and 8 Mn. Through its 3 C, each Mn shares edges with 1 Sc and 2 Mn, and corners with 4 Sc and 5 Mn (Mn–C–Mn 94 to 180°). That count leaves out Ni.", "The formation energy is relative to hcp Sc (ferromagnetic in r²SCAN, unlike the real metal; the moments lower that metal by about 40 meV per Sc atom), antiferromagnetic δ-Mn (lower in r²SCAN than its usual form), ferromagnetic fcc Ni and graphite."]}, "run_times": {"relaxation_and_ground_state": ["The learned potential PET-OMat, first guess at the structure, which DFT may not use (24 atoms): 9 s on 4 vCPUs (AMD EPYC).", "r²SCAN single point (24 atoms, 36 k-points, spin-polarised): 43 s on 4 vCPUs (Intel Xeon).", "r²SCAN single point, 26 runs: from 7 s (24 atoms, 120 k-points, light settings) to 1.9 min (24 atoms, 336 k-points, spin-polarised) on 16 vCPUs, summing to 14 min.", "r²SCAN relaxation, 6 runs (24 atoms, 160 k-points): from 21 s (6 steps) to 80 s (spin-polarised, 6 steps) on 16 vCPUs (AMD EPYC), summing to 5.7 min.", "r²SCAN single point with band energies (24 atoms, 336 k-points, bands at 233 k-points, spin-polarised): 1.9 min on 16 vCPUs (AMD EPYC).", "Together these used 5.9 vCPU-hours."]}}